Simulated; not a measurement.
{"formula": "SrBe2N2", "space_group": "I4/mcm", "property": "point defect", "of": {"defect": "Li on Sr's site"}, "method": {"name": "HSE06 supercell at one k-point, with the atoms held where r²SCAN left them after a search in PBEsol, and corrected for its size", "program": "VASP 6.6.1, with our DFT code for the band gap and the permittivities, and pydefect 0.10.1 for the correction", "known_error": "Only two deep acceptors' levels were checked, which were 0.06 and 0.13 eV deeper than measured; it binds localised holes less deeply than our study in r²SCAN, by up to 2 eV in the widest gaps."}, "notes": ["Charges from +1 to −1 were calculated, in a supercell of 80 atoms whose images lie 10.9 Å apart. There, at one mean-value k-point, away from Γ, VASP relaxed nine defect structures with PBEsol, and then, with r²SCAN, the best at each charge that the defect held. A relaxation stops, often at its first step in the second functional, once it is predicted to gain under 4 meV more in the first or 8 meV in the second, and that gain is counted. One that runs out of steps may have up to 50 meV left. The size correction (after Kumagai and Oba) uses a static permittivity of 10.3 to 15.2 by axis.", "Only the nearest neighbours are listed, so longer bonds may be left out.", "The remaining notes are on the crystal's structure and ground state.", "The gap in r²SCAN is typically 20 to 30% too narrow, by our tests."], "caution": "Some of these results are doubtful; see the notes after them.", "structure": {"cell": {"a": 5.598, "c": 7.564}, "sites": [["Sr", "4a", 0, 0, 0.25], ["Be", "8h", 0.127, 0.627, 0], ["N", "8h", 0.3321, 0.8321, 0]], "relaxed_in": "r²SCAN", "starting_structure": "a measured one from the Crystallography Open Database"}, "values": {"host_band_gap_eV": 3.06, "stable_charges": [0, -1], "further_charges_may_be_stable": true, "transition_levels": [{"charges": "0/-1", "above_valence_band_eV": 0.39, "below_conduction_band_eV": 2.68}]}, "ground_state": {"method": "r²SCAN", "program": "our DFT code", "energy_above_hull_meV_per_atom": 0, "magnetic_order": "none"}, "notes_on_the_results": {"notes": ["VASP then ran HSE06 on two of the defect's structures and on the perfect cell, with the atoms held. Those are the states that were stable in r²SCAN or might become so, and the hybrid hasn't tested any other charge. The valence-band top is the perfect cell's highest level, moved by r²SCAN's step from its k-point to the true top, and the gap of 3.1 eV is HSE06's by our DFT code.", "As the Fermi level rises through the gap, the defect's charge goes from 0 to −1. (0/−1) lies 0.39 eV above the valence-band top and 2.68 eV below the conduction-band bottom. No positive state was found to be stable in the gap (but no starting structure put a second hole into the first one's distortion).", "Counting from the valence-band top, the study from r²SCAN's energies, in the same gap, has (0/−1) at 0.50 eV. That study's energy at a charge of 0 isn't plain r²SCAN's, whose self-interaction tends to spread a carrier. The trapped hole's energy is taken from its orbital, as calculated in the same structure without that carrier.", "At a charge of −1, it has 8 N at 2.72 to 2.98 Å and 8 Be at 2.73 to 2.96 Å, where Sr had 8 N at 2.81 Å and 8 Be at 2.91 Å. At a charge of 0, with one unpaired electron and 68% of the atoms' spin on three N, it has 4 N at 2.37 to 2.48 Å and 4 Be at 2.45 to 2.54 Å, where Sr had 8 N at 2.81 Å and 8 Be at 2.91 Å (of which 4 Be are now 3.24 to 3.39 Å away and 4 N are now 3.31 to 3.36 Å away), and lies 0.7 Å off the site.", "With self-interaction taken out, the study in r²SCAN traps a hole 0.50 eV from the valence-band top, at a charge of 0. Methods can differ by half an eV or more on such a carrier, even on one structure.", "HSE06 often makes so wide a gap too narrow, by a few tenths of an eV or, in the widest, by over 2 eV, so levels may lie further from one edge or both than is given, and one just inside the true gap may be missed."]}, "run_times": {"this_property": ["Our DFT code, r²SCAN single point (10 atoms, 75 k-points): 5 s on 4 vCPUs (Intel Xeon 6975P-C).", "Our DFT code, HSE06 single point with band energies (10 atoms, 75 k-points, bands at 6 k-points): 44 s on 16 vCPUs (AMD EPYC).", "Our DFT code, r²SCAN single point with band energies (10 atoms, 6×6×6 k-mesh, bands at 4 k-points): 7 s on 4 vCPUs (Intel Xeon 6975P-C).", "Our DFT code, r²SCAN DFPT Γ-point phonons, permittivity and Born charges with their ground state (10 atoms, 5×5×5 k-mesh, further k-points of its own for the field's response): 14 s on 16 vCPUs (AMD EPYC).", "pydefect, finite-size charge corrections, 16 runs: 2 to 3 s each on 4 vCPUs, summing to 40 s.", "Its runs, timed or not, include those on the perfect crystal, and the semilocal search for the defect's structures."]}}